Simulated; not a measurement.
{"formula": "C7H6BrN5", "space_group": "P-1", "property": "electric field gradients and quadrupole couplings", "method": {"name": "r²SCAN+rVV10", "program": "dft", "known_error": "In our tests on 74 crystals, 83 quadrupole couplings of various elements lay typically 10% from the measured ones, and within 25% four times in five, though small ones can be far off."}, "notes": ["The gradients are for atoms at rest. Vzz is the tensor's principal value of largest size. A coupling is the size of eQVzz/h, for the isotope's tabulated quadrupole moment Q (Stone, IAEA, INDC(NDS)-0833, 2021). A site's number counts its element's sites in the structure's order.", "Our tests had no ²H, and no ¹⁴N in a molecule. Where water or a CH₃, NH₃ or NH₄ group turns, a measured coupling is an average, and can be far smaller.", "The remaining notes are on the crystal's structure and ground state.", "In a crystal of molecules, the gap in r²SCAN+rVV10 was typically 35 to 45% narrower than by G₀W₀ in our tests."], "caution": "Some of these results are doubtful; see the notes after them.", "values": {"sites": {"C1": {"Vzz_1e21_V_per_m2": 4.21, "asymmetry": 0.12}, "C2": {"Vzz_1e21_V_per_m2": -3.54, "asymmetry": 0.63}, "C3": {"Vzz_1e21_V_per_m2": 4.23, "asymmetry": 0.18}, "C4": {"Vzz_1e21_V_per_m2": -1.79, "asymmetry": 0.52}, "C5": {"Vzz_1e21_V_per_m2": 3.61, "asymmetry": 0.25}, "C6": {"Vzz_1e21_V_per_m2": 2.76, "asymmetry": 0.7}, "C7": {"Vzz_1e21_V_per_m2": 3.29, "asymmetry": 0.2}, "C8": {"Vzz_1e21_V_per_m2": -3.52, "asymmetry": 0.61}, "C9": {"Vzz_1e21_V_per_m2": 2.12, "asymmetry": 0.67}, "C10": {"Vzz_1e21_V_per_m2": 3.33, "asymmetry": 0.19}, "C11": {"Vzz_1e21_V_per_m2": 2.1, "asymmetry": 0.73}, "C12": {"Vzz_1e21_V_per_m2": -1.83, "asymmetry": 0.52}, "C13": {"Vzz_1e21_V_per_m2": 3.23, "asymmetry": 0.2}, "C14": {"Vzz_1e21_V_per_m2": 2.74, "asymmetry": 0.7}, "H1": {"Vzz_1e21_V_per_m2": 2.72, "asymmetry": 0.08, "isotope": "2H", "quadrupole_coupling_size_MHz": 0.188, "highest_NQR_line_MHz": 0.145}, "H2": {"Vzz_1e21_V_per_m2": 2.66, "asymmetry": 0.09, "isotope": "2H", "quadrupole_coupling_size_MHz": 0.184, "highest_NQR_line_MHz": 0.142}, "H3": {"Vzz_1e21_V_per_m2": 2.72, "asymmetry": 0.09, "isotope": "2H", "quadrupole_coupling_size_MHz": 0.188, "highest_NQR_line_MHz": 0.145}, "H4": {"Vzz_1e21_V_per_m2": 2.66, "asymmetry": 0.09, "isotope": "2H", "quadrupole_coupling_size_MHz": 0.184, "highest_NQR_line_MHz": 0.142}, "H5": {"Vzz_1e21_V_per_m2": 2.77, "asymmetry": 0.08, "isotope": "2H", "quadrupole_coupling_size_MHz": 0.191, "highest_NQR_line_MHz": 0.148}, "H6": {"Vzz_1e21_V_per_m2": 2.67, "asymmetry": 0.04, "isotope": "2H", "quadrupole_coupling_size_MHz": 0.185, "highest_NQR_line_MHz": 0.14}, "H7": {"Vzz_1e21_V_per_m2": 2.68, "asymmetry": 0.08, "isotope": "2H", "quadrupole_coupling_size_MHz": 0.185, "highest_NQR_line_MHz": 0.142}, "H8": {"Vzz_1e21_V_per_m2": 2.65, "asymmetry": 0.08, "isotope": "2H", "quadrupole_coupling_size_MHz": 0.183, "highest_NQR_line_MHz": 0.141}, "H9": {"Vzz_1e21_V_per_m2": 2.82, "asymmetry": 0.05, "isotope": "2H", "quadrupole_coupling_size_MHz": 0.195, "highest_NQR_line_MHz": 0.149}, "H10": {"Vzz_1e21_V_per_m2": 2.83, "asymmetry": 0.04, "isotope": "2H", "quadrupole_coupling_size_MHz": 0.196, "highest_NQR_line_MHz": 0.148}, "H11": {"Vzz_1e21_V_per_m2": 2.75, "asymmetry": 0.05, "isotope": "2H", "quadrupole_coupling_size_MHz": 0.19, "highest_NQR_line_MHz": 0.145}, "H12": {"Vzz_1e21_V_per_m2": 2.64, "asymmetry": 0.09, "isotope": "2H", "quadrupole_coupling_size_MHz": 0.183, "highest_NQR_line_MHz": 0.141}, "N1": {"Vzz_1e21_V_per_m2": -8.99, "asymmetry": 0.57, "isotope": "14N", "quadrupole_coupling_size_MHz": 4.44, "highest_NQR_line_MHz": 3.97}, "N2": {"Vzz_1e21_V_per_m2": -5.35, "asymmetry": 0.8, "isotope": "14N", "quadrupole_coupling_size_MHz": 2.65, "highest_NQR_line_MHz": 2.51}, "N3": {"Vzz_1e21_V_per_m2": -9.22, "asymmetry": 0.3, "isotope": "14N", "quadrupole_coupling_size_MHz": 4.55, "highest_NQR_line_MHz": 3.76}, "N4": {"Vzz_1e21_V_per_m2": -8.78, "asymmetry": 0.57, "isotope": "14N", "quadrupole_coupling_size_MHz": 4.34, "highest_NQR_line_MHz": 3.87}, "N5": {"Vzz_1e21_V_per_m2": -8.96, "asymmetry": 0.58, "isotope": "14N", "quadrupole_coupling_size_MHz": 4.43, "highest_NQR_line_MHz": 3.96}, "N6": {"Vzz_1e21_V_per_m2": -5.31, "asymmetry": 0.8, "isotope": "14N", "quadrupole_coupling_size_MHz": 2.63, "highest_NQR_line_MHz": 2.5}, "N7": {"Vzz_1e21_V_per_m2": -9.14, "asymmetry": 0.3, "isotope": "14N", "quadrupole_coupling_size_MHz": 4.52, "highest_NQR_line_MHz": 3.72}, "N8": {"Vzz_1e21_V_per_m2": -9.66, "asymmetry": 0.25, "isotope": "14N", "quadrupole_coupling_size_MHz": 4.77, "highest_NQR_line_MHz": 3.87}, "N9": {"Vzz_1e21_V_per_m2": -8.95, "asymmetry": 0.54, "isotope": "14N", "quadrupole_coupling_size_MHz": 4.43, "highest_NQR_line_MHz": 3.92}, "N10": {"Vzz_1e21_V_per_m2": -9.89, "asymmetry": 0.27, "isotope": "14N", "quadrupole_coupling_size_MHz": 4.89, "highest_NQR_line_MHz": 3.99}, "Br1": {"Vzz_1e21_V_per_m2": 73.5, "asymmetry": 0.05, "Vzz_axis": "towards a neighbouring C", "isotope": "79Br", "quadrupole_coupling_size_MHz": 549, "highest_NQR_line_MHz": 274}, "Br2": {"Vzz_1e21_V_per_m2": 73.6, "asymmetry": 0.04, "Vzz_axis": "towards a neighbouring C", "isotope": "79Br", "quadrupole_coupling_size_MHz": 549, "highest_NQR_line_MHz": 275}}}, "structure": {"cell": {"a": 8.058, "b": 9.825, "c": 11.307, "alpha": 108.33, "beta": 99.3, "gamma": 93.35}, "sites": [["C", "2i", 0.0074, 0.2793, 0.4344], ["C", "2i", 0.2058, 0.9419, 0.0263], ["C", "2i", 0.2122, 0.3975, 0.8765], ["C", "2i", 0.2547, 0.0004, 0.5424], ["C", "2i", 0.2559, 0.0058, 0.1562], ["C", "2i", 0.2638, 0.0041, 0.9436], ["C", "2i", 0.3677, 0.1314, 0.1993], ["C", "2i", 0.3719, 0.6483, 0.3288], ["C", "2i", 0.384, 0.1251, 0.5907], ["C", "2i", 0.4103, 0.7102, 0.2407], ["C", "2i", 0.4222, 0.1869, 0.111], ["C", "2i", 0.457, 0.6827, 0.8458], ["C", "2i", 0.4641, 0.1738, 0.7179], ["C", "2i", 0.4597, 0.7005, 0.4535], ["H", "2i", 0.0793, 0.6644, 0.6125], ["H", "2i", 0.0845, 0.3534, 0.5214], ["H", "2i", 0.0886, 0.223, 0.3712], ["H", "2i", 0.1301, 0.3242, 0.7916], ["H", "2i", 0.1371, 0.4524, 0.9454], ["H", "2i", 0.2109, 0.9619, 0.2236], ["H", "2i", 0.2243, 0.9557, 0.8414], ["H", "2i", 0.3031, 0.3403, 0.9189], ["H", "2i", 0.3464, 0.6699, 0.1423], ["H", "2i", 0.4104, 0.1837, 0.3002], ["H", "2i", 0.4295, 0.1234, 0.7844], ["H", "2i", 0.431, 0.6521, 0.5232], ["N", "2i", 0.0625, 0.8378, 0.4168], ["N", "2i", 0.0908, 0.8259, 0.5315], ["N", "2i", 0.1662, 0.9482, 0.4219], ["N", "2i", 0.2086, 0.9242, 0.6133], ["N", "2i", 0.2726, 0.5111, 0.723], ["N", "2i", 0.3023, 0.5048, 0.8396], ["N", "2i", 0.3706, 0.6233, 0.7251], ["N", "2i", 0.3704, 0.125, 0.9854], ["N", "2i", 0.4157, 0.6088, 0.9198], ["N", "2i", 0.4206, 0.1876, 0.507], ["Br", "2i", 0.0535, 0.7696, 0.9583], ["Br", "2i", 0.1987, 0.4922, 0.2818]], "relaxed_in": "r²SCAN+rVV10", "starting_structure": "a measured one from the Crystallography Open Database"}, "ground_state": {"method": "r²SCAN+rVV10", "program": "dft", "energy_above_hull_meV_per_atom": 347, "magnetic_order": "none"}, "notes_on_the_results": {"notes": ["By Löwdin's projections, Br1's p orbital along the axis of Vzz holds 1.21 electrons, and the two across it 1.94 each on average; Br2's p orbital along the axis of Vzz holds 1.20 electrons, and the two across it 1.94 each on average. These counts move charge from anions to cations, so they compare only between sites with like neighbours, and to about 0.03 electron. In our tests such counts followed large changes of a gradient, but not always those of about 10%.", "Where the asymmetry is near 1, Vzz's sign and axis say little.", "The remaining notes are on the crystal's structure and ground state.", "Its volume ends 6% smaller than in the measured structure from which it began. The calculation leaves out thermal and zero-point expansion."]}, "run_times": {"this_property": ["r²SCAN+rVV10 single point with electric field gradients (76 atoms, 48 k-points): 27 s on 16 vCPUs (AMD EPYC).", "r²SCAN+rVV10 single point (76 atoms, 48 k-points): 64 s on 16 vCPUs (Intel Xeon).", "Together these used 24 vCPU-minutes."]}}